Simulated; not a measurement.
{"formula": "InGa2N3", "space_group": "Cmc2_1", "property": "point defect", "of": {"defect": "N vacancy", "site": ["N", "4a", 0, 0.1926, 0.5935]}, "method": {"name": "r²SCAN supercell at one k-point, searched from several starting structures in PBEsol, corrected for its size, and set against HSE06's band edges", "program": "VASP 6.6.1, with our DFT code for the band edges and the permittivity, and pydefect 0.10.1 for the correction", "known_error": "Seven anion vacancies' levels were 0.6 eV from measured ones on average; formation energies were 0.5 eV off for Schottky and Frenkel pairs, nearly all in halides, and a like calculation of neutral oxygen vacancies was 0.8 eV off."}, "notes": ["The remaining notes are on the crystal's structure and ground state.", "The gap in r²SCAN is typically 20 to 30% too narrow, by our tests."], "caution": "Some of these results are doubtful; see the notes after them.", "values": {"host_band_gap_eV": 2.16, "stable_charges": [3, 2, 1, 0], "transition_levels": [{"charges": "+3/+2", "above_valence_band_eV": 0.24, "below_conduction_band_eV": 1.92}, {"charges": "+2/+1", "above_valence_band_eV": 0.27, "below_conduction_band_eV": 1.89}, {"charges": "+1/0", "above_valence_band_eV": 2.15, "below_conduction_band_eV": 0.02, "kind": "shallow donor"}], "formation_energy_with_fermi_level_at_valence_band_top_eV": {"+3": -0.2, "+2": 0.04, "+1": 0.3, "0": 2.45}, "formation_energy_with_fermi_level_in_mid_gap_eV": 1.39, "growth_for_these_energies": {"chemical_potentials_from_elements_at_0_K_eV": {"N": -0.2}, "in_equilibrium_with": ["the phases into which the crystal would decompose, in its place", "elemental In", "solid InN from the Materials Project"]}, "unpaired_electrons": {"+3": 0, "+2": 1, "+1": 0}, "capture_of_a_carrier": {"charge_before": 2, "captures": "electron", "zero_phonon_line_eV": 1.89, "relaxation_energy_eV": 0.63, "mean_phonon_energy_meV": 34, "huang_rhys_factor": 18.3, "classical_barrier_to_nonradiative_capture_eV": 0.64, "emission_peak_if_radiative_eV": 1.26, "emission_width_at_300_K_eV": 0.45}}, "structure": {"cell": {"a": 9.919, "b": 5.72, "c": 5.335}, "sites": [["In", "4a", 0, 0.1751, 0], ["Ga", "8b", 0.1705, 0.3366, 0.4968], ["N", "4a", 0, 0.1926, 0.5935], ["N", "8b", 0.1804, 0.3467, 0.1304]], "relaxed_in": "r²SCAN", "starting_structure": "a calculated one from the Materials Project"}, "ground_state": {"method": "r²SCAN", "program": "our DFT code", "energy_above_hull_meV_per_atom": 12, "magnetic_order": "none"}, "notes_on_the_results": {"notes": ["Charges from +3 to −1 were calculated, in a supercell of 72 atoms whose images lie 9.9 Å apart. There, at one mean-value k-point, away from Γ, VASP relaxed 14 defect structures with PBEsol, and then, with r²SCAN, the best at each charge that the defect held. A relaxation stops, often at its first step in the second functional, once it is predicted to gain under 4 meV more in the first or 8 meV in the second, and that gain is counted. One that runs out of steps may have up to 50 meV left. The size correction (after Kumagai and Oba) uses a static permittivity of 10.6 to 12.0 by axis. Of two sites it is on the one that is lowest at a charge of +3, by 0.21 eV in PBEsol. Its other charges were started only there, and on another site its levels may differ.", "Aligned by the mean electrostatic potential, HSE06's valence-band top lies 0.53 eV below r²SCAN's, and its conduction-band bottom 0.23 eV above r²SCAN's, whose gap is 1.40 eV with the supercell's settings. Unless it is said below, a deep level stays put while those edges move, so its depth changes by that edge's shift.", "The level (+1/0) is shallow: no deeper state of its electron was found by a search that began in PBEsol, and a hydrogen-like model with a calculated band mass of 0.15 free-electron masses binds it by roughly 0.016 eV.", "At a charge of +3, its 2 nearest Ga (at first 1.95 Å away) move about 0.4 Å outwards, and its 2 nearest In (at first 2.17 Å away) move about 0.35 Å outwards. At a charge of +2, with one unpaired electron and 32% of the atoms' spin on two In and one N, its 2 nearest Ga (at first 1.95 Å away) move about 0.25 Å outwards, and its 2 nearest In (at first 2.17 Å away) move about 0.05 Å outwards. At a charge of +1, its 2 nearest Ga (at first 1.95 Å away) move about 0.15 Å outwards, and its 2 nearest In (at first 2.17 Å away) move about 0.1 Å inwards.", "By these energies the crystal can't form from N₂ at 1000 K and 1 bar (−1.03 eV for N), so, of the growths that its competing phases allow, the one that needs the least of that gas is taken, whether or not it is the best. These energies put the crystal 12 meV per atom above its competing phases of other formulas, which is within the functional's error, so it is taken as level with them, which narrows the chemical potentials' range or fixes them.", "At a charge of +2 the defect can capture an electron from the conduction-band bottom, which frees 1.89 eV. The atoms then move, by 3.1 amu^½ Å in mass-weighted distance, and give 0.63 eV to phonons, so the emission peaks at 1.26 eV. Of that relaxation, 0.12 eV is the correction for the cell's size, mostly for the ions' polarisation beyond it. The motion and its forces are only those within the cell. By the forces that set off that motion, the phonons' mean energy is 34 meV, and so the Huang–Rhys factor is 18. That makes the band 0.35 eV wide at half its height in the cold, and 0.45 eV at 300 K. The two states' parabolas cross 0.64 eV up, which is the classical barrier to capture without light. Any error in HSE06's gap passes into these energies. Stiff modes rule the phonons' mean energy, so the Huang–Rhys factor is a lower bound. In our tests in GaN, this method's emission peaks were 0.15 to 0.9 eV too low.", "That near the valence-band top, and at so high a charge, (+3/+2) and (+2/+1) may not lie in the gap at all, given the error of the correction for the cell's size. No search was made for a distortion that traps its electron on the host's atoms, and one so light is taken to stay free.", "These numbers aren't settled, and are only for information. With the Fermi level at the valence-band top, the formation energy came out at 5.80 eV at a charge of −1.", "With the Fermi level less than 0.07 eV above the valence-band top its energy is below zero, so it would form until it had pushed the Fermi level back.", "The level (+3/+2) lies inside r²SCAN's own valence band, and would leave the gap if it moved with that edge to HSE06's. The level (+2/+1) lies inside r²SCAN's own valence band, and would leave the gap if it moved with that edge to HSE06's. The charge +2 is stable by only 0.02 eV, which is within this method's error, so it may not be stable at all."]}, "run_times": {"this_property": ["Our DFT code, r²SCAN single point (12 atoms, 72 k-points): 5 s on 4 vCPUs (Intel Xeon 6975P-C).", "Our DFT code, HSE06 single point (12 atoms, 90 k-points): 46 s on 16 vCPUs (AMD EPYC).", "Our DFT code, r²SCAN single point with band energies (12 atoms, 150 k-points, bands at 4 k-points): 10 s on 4 vCPUs (AMD EPYC 9R45).", "Our DFT code, r²SCAN DFPT Γ-point phonons, permittivity and Born charges with their ground state (12 atoms, 144 k-points, 576-point k-mesh for the density and further k-points of its own for the field's response): 6.2 min on 4 vCPUs (AMD EPYC).", "pydefect, finite-size charge corrections, 17 runs: 2 to 3 s each on 4 vCPUs (AMD EPYC), summing to 44 s.", "Its runs, timed or not, include those on the perfect crystal, and any on an element, but not those behind its hull of competing phases."]}}